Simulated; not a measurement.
{"formula": "BaClF", "space_group": "P4/nmm", "property": "refractive index and optical absorption", "method": {"name": "r²SCAN by independent particles, moved to HSE06's gap, without excitons, local fields, phonons or spin–orbit coupling", "program": "dft", "known_error": "In our tests on 54 crystals with direct gaps over 1.2 eV, it missed the refractive index measured below the gap by 3% on average, while Abbe numbers were about a quarter too high, and absorption near the edge was often only half the measured."}, "notes": ["The onsets rest on HSE06's gap, which is too narrow in such halides, and leave out excitons, which lower a real edge and so take back part of that error. In our tests on five, that gap lay from 1.5 eV under the measured edge of absorption to 0.3 above it.", "The remaining notes are on the crystal's structure and ground state.", "The gap of a halide in r²SCAN is typically 25 to 35% too narrow, by our tests."], "structure": {"origin_choice": 2, "cell": {"a": 4.405, "c": 7.239}, "sites": [["Ba", "2c", 0.25, 0.25, 0.2039], ["Cl", "2c", 0.25, 0.25, 0.6495], ["F", "2a", 0.75, 0.25, 0]], "relaxed_in": "r²SCAN", "starting_structure": "a calculated one from the Open Quantum Materials Database"}, "values": {"refractive_index_at_long_wavelengths": 1.68, "electronic_permittivity": 2.83, "refractive_index_at_589_nm": 1.7, "refractive_index_at_589_nm_by_polarisation": {"across c": 1.7, "along c": 1.69}, "birefringence_at_long_wavelengths": 0.011, "birefringence_at_589_nm": 0.012, "abbe_number": 57, "onset_of_direct_absorption_at_1_per_μm_eV": 7.56, "onset_above_band_gap_eV": 0.73, "onset_of_direct_absorption_at_10_per_μm_eV": 8.16, "direct_absorption_at_589_nm_per_μm": 0, "efficiency_of_an_ideal_solar_cell_0.5_μm_thick_by_direct_absorption_percent": 0.0}, "measured": ["The measured refractive index is 1.648, for light polarised along c, on a powder (Swanson et al., NBS Monograph 25, Section 10, 1972).", "The measured refractive index is 1.66, for light polarised in the basal plane, on a powder (Swanson et al., NBS Monograph 25, Section 10, 1972).", "An index that is measured with visible or near-infrared light lies above its long-wavelength limit, and the more so the nearer the light is to the gap.", "Measured: refractive index 1.64 (tetragonal, single value).", "Measured: refractive index 1.64 (at 589 nm, in the basal plane, 298 K).", "Measured: refractive index 1.633 (at 589 nm, along c, 298 K).", "Measured: refractive index 1.64 (tetragonal, at 589 nm)."], "ground_state": {"method": "r²SCAN", "program": "dft", "energy_above_hull_meV_per_atom": 0, "magnetic_order": "none"}, "notes_on_the_results": {"notes": ["Every transition is moved up by 0.88 eV, which makes the least direct gap 6.83 eV, as in HSE06. That is also its band gap.", "The transition across r²SCAN's least direct gap, at Γ, is forbidden or nearly so: its Kane energy 2|p|²/m is under 0.01 eV. The first transition at that point whose mean Kane energy is 1 eV or more lies 0.73 eV higher.", "Direct absorption that is under 1 per μm, but can still matter in a thick piece, begins at the least direct gap of 6.83 eV.", "Some polarisation reaches 1 per μm at 7.55 eV, and at 7.84 eV all of them do, a spread of 0.29 eV. By axis, it is first reached at 7.55 eV across c and 7.84 eV along c.", "Up to 14 eV, the mean ε₂, smoothed by 0.1 eV, has peaks of 6.7 at 9.0 eV, 5.4 at 10.3 eV and 2.5 at 13.1 eV.", "The remaining notes are on the crystal's structure and ground state.", "The crystal's relaxation began in space group P2_1/m with 6 atoms in the primitive cell, and ended within 0.03 Å of the higher symmetry of space group P4/nmm."]}, "run_times": {"this_property": ["HSE06 single point with band energies (6 atoms, 75 k-points, bands at 5 k-points): 13 s on 16 vCPUs (Intel Xeon).", "r²SCAN single point with independent-particle optics (6 atoms, 128 k-points, 63 bands, k·p interpolation between the k-points): 25 s on 4 vCPUs (Intel Xeon).", "r²SCAN single point with independent-particle optics (6 atoms, 128 k-points, 1 k-point for the optics, 28 empty bands): 9 s on 4 vCPUs (Intel Xeon).", "Together these used 5.7 vCPU-minutes."]}}